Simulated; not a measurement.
{"formula": "NbIrZn", "space_group": "Cmcm", "property": "plasma frequency and Fermi velocity", "method": {"name": "r²SCAN", "program": "The DFT code and BoltzTraP2 26.3.1", "known_error": "In our tests on 28 metals, its plasma frequencies missed the measured ones by 13% in the median and were mostly too high, most of all in the magnets Fe and FeSn, at 1.7 and 2.6 times the measured."}, "notes": ["BoltzTraP2 interpolated the bands from 372 irreducible k-points. The sums over the Fermi surface are at 300 K, without spin–orbit coupling. The plasma frequency is Drude's, unscreened. All electrons are taken to have one mean free path λ, which isn't calculated. Correlations that make electrons heavier are left out."], "structure": {"cell": {"a": 4.245, "b": 8.701, "c": 5.113}, "sites": [["Nb", "4c", 0, 0.2898, 0.25], ["Ir", "4c", 0, 0.6116, 0.25], ["Zn", "4a", 0, 0, 0]], "relaxed_in": "r²SCAN", "starting_structure": "a calculated one from the Alexandria database"}, "values": {"plasma_frequency_eV": 4.31, "rms_fermi_velocity_1e5_m_per_s": 4.9, "resistivity_times_mean_free_path_1e-16_ohm_m2": 13.7, "lowest_plasma_frequency_eV": 3.97, "highest_plasma_frequency_eV": 4.49, "resistivity_times_mean_free_path_along_best_axis_1e-16_ohm_m2": 12.0, "resistivity_times_mean_free_path_along_worst_axis_1e-16_ohm_m2": 16.4}, "ground_state": {"method": "r²SCAN", "program": "dft", "energy_above_hull_meV_per_atom": 0, "magnetic_order": "none"}, "notes_on_the_results": {"notes": ["The plasma frequency is 4.49 eV along a, 4.46 along b and 3.97 along c, with a root mean square of 4.31. On their own k-mesh, these sums have 0.47 states per eV and atom at the Fermi level.", "The resistivity times λ is 12.0 × 10⁻¹⁶ Ω m² along b, 13.3 along a and 16.4 along c, with a harmonic mean of 13.7."]}, "run_times": {"this_property": ["r²SCAN single point with band energies, 2 runs (6 atoms, 480 k-points): 16 s (bands at 156 k-points) and 24 s (bands at 320 k-points) on 4 vCPUs (AMD EPYC).", "r²SCAN single point with band energies (6 atoms, 480 k-points, bands at 372 k-points): 8 s on 16 vCPUs (AMD EPYC).", "BoltzTraP2, band interpolation and Boltzmann transport, 2 runs (6 atoms, 4 bands): 6 s (156 irreducible k-points) and 7 s (372 irreducible k-points) on 4 vCPUs (AMD EPYC).", "Together these used 5.7 vCPU-minutes."]}}